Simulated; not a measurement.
{"formula": "Zr10Al6O", "space_group": "P-31m", "property": "electric field gradients and quadrupole couplings", "method": {"name": "r²SCAN", "program": "dft", "known_error": "In our tests on 74 crystals, none a known magnet or with a U, 83 quadrupole couplings lay typically 10% from the measured ones, but small ones can be far off, and in four salts with nearly degenerate d orbitals Fe's Mössbauer splittings were mostly 1.6 to 3 times too large."}, "notes": ["The gradients are for atoms at rest. Vzz is the tensor's principal value of largest size. A coupling is the size of eQVzz/h, for the isotope's tabulated quadrupole moment Q (Stone, IAEA, INDC(NDS)-0833, 2021). A site's number counts its element's sites in the structure's order.", "The gradients are those of the magnetic state, whose order, uneven filling of the orbitals or slight distortion can give a site a gradient or an asymmetry that the structure's symmetry forbids. Where it makes a site's atoms differ, the largest is given. An NQR line leaves out the hyperfine field of that order, which would split it."], "caution": "Some of these results are doubtful; see the notes after them.", "structure": {"cell": {"a": 8.261, "c": 5.577}, "sites": [["Zr", "2c", "1/3", "2/3", 0], ["Zr", "2d", "1/3", "2/3", 0.5], ["Zr", "6k", 0.2329, 0, 0.2461], ["Al", "6k", 0.3987, 0, 0.746], ["O", "1a", 0, 0, 0]], "relaxed_in": "r²SCAN", "starting_structure": "a calculated one from the Materials Project"}, "values": {"sites": {"Zr1": {"Vzz_1e21_V_per_m2": 8.32, "asymmetry": 0.0, "isotope": "91Zr", "quadrupole_coupling_size_MHz": 35.4, "highest_NQR_line_MHz": 10.6}, "Zr2": {"Vzz_1e21_V_per_m2": 8.31, "asymmetry": 0.0, "isotope": "91Zr", "quadrupole_coupling_size_MHz": 35.4, "highest_NQR_line_MHz": 10.6}, "Zr3": {"Vzz_1e21_V_per_m2": 4.91, "asymmetry": 0.77, "isotope": "91Zr", "quadrupole_coupling_size_MHz": 20.9, "highest_NQR_line_MHz": 5.74}, "Al": {"Vzz_1e21_V_per_m2": 1.5, "asymmetry": 0.21, "Vzz_axis": "along c", "isotope": "27Al", "quadrupole_coupling_size_MHz": 5.32, "highest_NQR_line_MHz": 1.58}, "O": {"Vzz_1e21_V_per_m2": 0.65, "asymmetry": 0.0, "isotope": "17O", "quadrupole_coupling_size_MHz": 0.401, "highest_NQR_line_MHz": 0.12}}}, "ground_state": {"method": "r²SCAN", "program": "dft", "energy_above_hull_meV_per_atom": 42, "magnetic_order": "antiferromagnetic"}, "notes_on_the_results": {"notes": ["By Löwdin's projections, Al's p orbital along the axis of Vzz holds 0.81 electrons, and the two across it 0.87 each on average. These counts move charge from anions to cations, so they compare only between sites with like neighbours, and to about 0.03 electron. In our tests an imbalance of under 0.2 electron followed the gradient poorly.", "At Zr1, Zr2, Zr3 and O, a coarser mesh of k-points may change the gradient by up to a quarter, or by 0.04 × 10²¹ V/m² where it is small.", "The remaining notes are on the crystal's structure and ground state.", "Another structure of this formula, one from the Materials Project in space group P-3m1, lies 12 meV per atom below the crystal.", "DFT often gives a metal weak moments that the real one lacks, so this one's may not be real."]}, "run_times": {"this_property": ["r²SCAN single point with electric field gradients, 2 runs (34 atoms, spin-polarised): 34 s (81 k-points) and 93 s (245 k-points) on 16 vCPUs (AMD EPYC).", "r²SCAN single point (34 atoms, 180 k-points, spin-polarised): 91 s on 16 vCPUs (AMD EPYC).", "Together these used 58 vCPU-minutes."]}}